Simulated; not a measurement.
{"material": "amorphous Fe₆₆B₂₉C₅", "nominal_atomic_percent": {"B": 29.0, "C": 5.0, "Fe": 66.0}, "how_its_cells_were_made": "The learned potential PET-OMat-S 1.0 cooled 4 melts of about 100 atoms (starting temperature 2300 to 2600 K) at 64 to 71 K/ps, with its pressure corrected to DFT's, to 45% of their starting temperature, and then to 300 K in a few ps. VASP, in r²SCAN at one k-point, with collinear spin from a ferromagnetic start, then relaxed each glass's atoms and volume at 0 K. So fast a quench leaves more disorder than a real glass has, and the composition may really crystallise or unmix.", "cell": "Number 2 of 4. One cell's values scatter about the glass's.", "atoms_in_the_cell": {"B": 30, "C": 5, "Fe": 68}, "structure": {"method": "A learned potential's quench, relaxed in r²SCAN by VASP.", "cubic_cell_side_angstrom": 9.946, "positions_angstrom": {"B": [[0.32, 5.74, 1.23], [5.61, 0.69, 2.58], [4.25, 8.61, 4.65], [5.23, 3.95, 3.9], [0.91, 7.09, 4.67], [5.09, 8.09, 8.77], [7.24, 7.58, 5.19], [6.16, 2.95, 7.83], [2.05, 6.57, 3.56], [3.92, 5.07, 6.46], [0.71, 0.82, 3.69], [3.77, 1.55, 6.22], [0.66, 0.38, 7.97], [3.46, 4.63, 9.13], [1.89, 8.76, 1.59], [4.96, 2.06, 8.98], [8.77, 0.48, 7.59], [7.99, 4.74, 6.47], [9.76, 4.28, 4.03], [8.47, 8.94, 2.81], [9.52, 1.6, 0.74], [2.53, 3.32, 3.32], [4.8, 5.14, 5.07], [6.94, 1.38, 5.13], [1.29, 8.34, 5.87], [3.46, 1.61, 0.33], [8.58, 7.53, 8.88], [0.37, 4.14, 8.58], [7.81, 6.95, 3.67], [0.96, 6.64, 6.34]], "C": [[3.87, 8.64, 7.97], [6.98, 5.0, 0.46], [4.98, 6.51, 2.34], [7.05, 9.73, 0.16], [1.6, 3.57, 6.01]], "Fe": [[2.11, 6.64, 1.58], [0.2, 3.67, 0.6], [3.64, 7.89, 2.78], [6.74, 2.5, 3.24], [1.65, 5.57, 9.54], [5.48, 8.1, 6.47], [5.96, 5.01, 7.04], [7.74, 3.18, 0.87], [5.64, 2.9, 5.63], [1.57, 0.39, 0.0], [7.19, 1.53, 9.14], [5.5, 6.97, 4.13], [0.54, 7.81, 0.05], [7.92, 4.13, 8.49], [0.14, 9.83, 1.99], [3.2, 9.38, 6.22], [1.78, 1.89, 1.96], [4.07, 3.26, 7.57], [7.62, 0.64, 1.76], [9.16, 8.39, 4.69], [4.28, 2.37, 3.02], [7.53, 9.57, 6.09], [1.49, 5.11, 4.91], [2.68, 1.08, 4.41], [4.03, 6.35, 8.08], [1.74, 8.87, 3.84], [2.15, 2.95, 9.21], [5.6, 0.96, 7.15], [8.26, 3.23, 4.84], [9.13, 9.83, 9.51], [8.47, 4.9, 2.6], [5.44, 2.13, 1.05], [5.02, 0.62, 4.67], [6.57, 9.04, 3.65], [6.86, 6.5, 1.93], [9.38, 2.49, 2.64], [6.87, 5.13, 4.64], [3.33, 3.39, 5.21], [3.17, 3.85, 1.21], [1.17, 4.59, 2.59], [9.59, 8.5, 7.35], [1.81, 1.97, 6.97], [8.6, 0.78, 4.08], [9.1, 5.93, 5.12], [1.96, 7.77, 7.83], [3.29, 0.73, 8.27], [9.65, 2.15, 8.63], [6.48, 6.56, 9.18], [0.41, 0.38, 5.82], [7.61, 6.82, 7.02], [8.7, 5.84, 0.14], [9.71, 6.03, 7.86], [9.78, 3.74, 6.65], [7.07, 8.89, 8.41], [3.18, 6.87, 5.46], [0.91, 2.67, 4.48], [5.62, 8.46, 1.26], [9.72, 7.19, 2.58], [5.69, 4.43, 1.96], [2.08, 4.92, 7.32], [4.29, 6.21, 0.58], [5.48, 4.14, 9.42], [3.18, 8.33, 9.92], [3.64, 0.19, 1.87], [5.13, 0.13, 9.63], [7.83, 2.14, 6.85], [8.08, 8.21, 0.91], [3.67, 5.23, 3.22]]}}, "density": {"method": "The volume that VASP's r²SCAN gave after the learned potential's quench.", "known_error": "Against 31 measured amorphous metals it was 3% high on average, and its root-mean-square error in a change was 9%.", "g_per_cm3": 7.06}}